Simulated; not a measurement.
{"formula": "Hf3Mn8Ga", "space_group": "P3m1", "property": "magnetic ground state among collinear orders", "method": {"name": "r²SCAN", "program": "dft", "known_error": "On metals of V to Ni other than oxides and halides in our tests, it told rightly whether a magnet has a net moment or is an antiferromagnet in 82 of 96, made strong magnets' net moments 14% too large on average, and gave moments to 13 of 22 that have no magnetic order. Its competing phases and elements may have used any of our builds. Put on one zero, their energies agreed within 0.13 meV per atom in nine of ten, but about one magnetic run in fifty ended in another state."}, "notes": ["The moments are spins alone, and a site's is that within a sphere whose radius is about 0.4 of its atom's shortest bond.", "A label such as Hf1 counts that element's sites, in the structure's order.", "The values with spin–orbit coupling rest on a further run, with no atom moved and the spins started along c. All the others leave it out.", "Plain r²SCAN's moments in the antiferromagnetic metals that we tested were about right where the measured ones are large, but 1 to 2 μB too high where those are about 2 μB or less. Plain r²SCAN also gives moments, small or large, to many metals that have no magnetic order.", "r²SCAN's large moments on Mn made several metals' volumes over 5% too large in our tests."], "caution": "Some of these results are doubtful; see the notes after them.", "values": {"magnetic_order": "antiferromagnetic", "kind_of_order_is_decided_in_this_method": true, "net_moment_μB_per_formula_unit": 0.0, "site_moments_μB": {"Hf1": [0.21, -0.21], "Hf2": [0.16, -0.16], "Hf3": [0.21, -0.21], "Mn1": [3.02, -3.02], "Mn2": [3.14, -3.14], "Mn3": [3.0, -3.0, 2.93, -2.93], "Mn4": [3.06, -3.06, 2.93, -2.93]}, "with_spin_orbit": {"sizes_of_spin_moments_μB": {"Hf": 0.19, "Mn": {"from": 2.93, "to": 3.14}}}, "without_it_on_the_same_k_points": {"sizes_of_spin_moments_μB": {"Hf": 0.2, "Mn": {"from": 2.93, "to": 3.14}}}, "list_of_orders": [{"order": "the ground state's order (spins opposed in 2/3 of the Mn3–Mn3 pairs at 2.48 Å, all of the Mn2–Mn4 pairs at 2.52 Å, all of the Mn2–Mn3 pairs at 2.54 Å and all of the Mn1–Mn4 pairs at 2.56 Å)", "energy_meV_per_magnetic_atom": -257}, {"order": "spins opposed in 2/3 of the Mn3–Mn3 pairs at 2.48 Å, all of the Mn2–Mn4 pairs at 2.52 Å, all of the Mn2–Mn3 pairs at 2.54 Å and none of the Mn1–Mn4 pairs at 2.56 Å", "energy_meV_per_magnetic_atom": -240}, {"order": "spins opposed in 2/3 of the Mn3–Mn3 pairs at 2.48 Å, all of the Mn2–Mn4 pairs at 2.52 Å, none of the Mn2–Mn3 pairs at 2.54 Å and all of the Mn1–Mn4 pairs at 2.56 Å", "energy_meV_per_magnetic_atom": -231}, {"order": "parallel spins on Mn1, Mn2, Mn3 and Mn4 with Hf1, Hf2 and Hf3 opposed", "energy_meV_per_magnetic_atom": 0}]}, "structure": {"cell": {"a": 5.107, "c": 8.118}, "sites": [["Hf", "1a", 0, 0, 0], ["Hf", "1a", 0, 0, 0.3651], ["Hf", "1b", "1/3", "2/3", 0.516], ["Mn", "1c", "2/3", "1/3", 0.4342], ["Mn", "1c", "2/3", "1/3", 0.9355], ["Mn", "3d", 0.4953, 0.5047, 0.1864], ["Mn", "3d", 0.8381, 0.1619, 0.688], ["Ga", "1b", "1/3", "2/3", 0.8793]], "relaxed_in": "r²SCAN", "starting_structure": "a calculated one, made by putting other elements into a structure from the Materials Project or the Crystallography Open Database and relaxing it with the learned potential PET-OMat"}, "ground_state": {"method": "r²SCAN", "program": "dft", "energy_above_hull_meV_per_atom": 60}, "notes_on_the_results": {"notes": ["By their coarse meshes of k-points, the list's energies can be several meV off.", "Spins are opposed in 2/3 of the Mn3–Mn3 pairs at 2.48 Å and in 2/3 of the Mn4–Mn4 pairs at 2.48 Å.", "This is the lowest state found from 70 collinear starts. The list's distances and energies, per Mn, are from rougher runs with fewer k-points, on one structure close to the final one. With the two compared states relaxed and with the full k-points, this state lies 214 meV per Mn below the state whose large Mn spins are parallel. The list leaves out further states, from −187 up.", "By our own fit to the orders' energies, the couplings compete. So a non-collinear order, which this search leaves out, may be lower.", "In its magnetic order, a distortion strains the crystal by up to 1.5% and shifts atoms by up to 0.07 Å, which is averaged out in the structure that is given."]}}